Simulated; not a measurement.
{"formula": "LaCoCuAl5", "space_group": "Imm2", "property": "relaxed structure and formation energy", "method": {"name": "r²SCAN", "program": "dft", "known_error": "On alloys and other crystals with few anions or none in our tests, it missed measured formation enthalpies by 0.05 eV per atom and volumes by 1.5% on average. Its competing phases and elements may have used any of our builds. Put on one zero, their energies agreed within 0.13 meV per atom in nine of ten, but about one magnetic run in fifty ended in another state."}, "notes": ["A learned potential took the relaxation's first steps, and DFT finished it. No distortion of lower symmetry was looked for, except any that an order of spins or orbitals brings, so the crystal may be unstable against one.", "The hull is built from a list of measured and predicted phases of these elements, in the same method. Most of those were relaxed by a learned potential and then loosely by DFT, which in a few left the potential's cell as it was.", "In our tests the cohesive energies of 22 transition metals missed by 0.4 eV per atom on average, and a compound carries its elements' errors in proportion.", "The states at the Fermi level are averaged over about 0.1 eV.", "A label such as Al1 counts that element's sites, in the structure's order.", "The formation energy is relative to double hcp La, ferromagnetic fcc Co (lower in r²SCAN than its usual form), fcc Cu and fcc Al.", "Our list of phases has no other structure of this formula, so none was compared.", "r²SCAN puts the magnetic metals Cr, Fe and Co too low in energy beside many of their compounds, so one that has been made can seem unstable, most of all where that element is among its competing phases. In our tests, the formation energies of CoSb, Co₂P, Zr₂Co, HfCo₂, FeGe, FeSi and Cr₃Si lay about 0.1 to 0.2 eV per atom above measured ones, but those of Pt's alloys with Cr or Fe (CrPt₃, FePt, FePt₃ and Fe₃Pt) lay about as far below."], "values": {"formation_energy_eV_per_atom": -0.46, "energy_above_hull_meV_per_atom": 24, "cohesive_energy_eV_per_atom": 4.27, "band_gap_eV": 0.0, "states_at_fermi_level_per_eV_per_atom": 0.37, "unenhanced_sommerfeld_coefficient_mJ_per_K2_per_mol_of_atoms": 0.86, "density_g_per_cm3": 4.78, "volume_Å3_per_atom": 17.22, "magnetic_order": "none", "dimensions_of_bonding": 3, "is_polar": true, "nearest_neighbours_Å": {"Co–Al": 2.26, "Cu–Al": 2.35, "La–Cu": 3.22}, "neighbours": {"La": "2 Cu at 3.22 Å, 2 Co at 3.27 Å, 14 Al at 3.32 to 3.60 Å and 2 La at 4.02 Å", "Co": "7 Al (1 at 2.26, 2 at 2.40 and 4 at 2.48 Å) and 2 La at 3.27 Å", "Cu": "7 Al (1 at 2.35, 2 at 2.44 and 4 at 2.56 Å) and 2 La at 3.22 Å", "Al1": "1 Co at 2.26 Å, 1 Cu at 2.35 Å (Co–Al–Cu 180°), 8 Al (4 at 2.85 and 4 at 2.89 Å) and 2 La at 3.53 Å", "Al2": "1 Cu at 2.44 Å, 2 Co at 2.48 Å, 6 Al at 2.57 to 3.11 Å and 3 La (2 at 3.40 and 1 at 3.52 Å)", "Al3": "1 Co at 2.40 Å, 2 Cu at 2.56 Å, 6 Al at 2.76 to 3.11 Å and 3 La (2 at 3.32 and 1 at 3.60 Å)"}, "lowest_mixture_of_other_formulas": [{"formula": "LaCuAl3", "space_group": "I4mm", "share_of_atoms": 0.625, "formation_energy_eV_per_atom": -0.513, "structure_is_from": "the Materials Project"}, {"formula": "Co2Al5", "space_group": "P6_3/mmc", "share_of_atoms": 0.292, "formation_energy_eV_per_atom": -0.408, "structure_is_from": "the Materials Project"}, {"formula": "CoAl", "space_group": "Pm-3m", "share_of_atoms": 0.083, "formation_energy_eV_per_atom": -0.537, "structure_is_from": "the Materials Project"}], "energy_above_that_mixture_meV_per_atom": 24}, "structure": {"cell": {"a": 4.016, "b": 7.067, "c": 9.709}, "sites": [["La", "2a", 0, 0, 0], ["Co", "2b", 0, 0.5, 0.234], ["Cu", "2b", 0, 0.5, 0.7595], ["Al", "2b", 0, 0.5, 0.0017], ["Al", "4d", 0, 0.182, 0.6622], ["Al", "4d", 0, 0.1951, 0.3423]], "relaxed_in": "r²SCAN", "before_relaxation": {"source": "a calculated one from the Open Quantum Materials Database", "space_group": "Imm2", "cell": {"a": 4.02, "b": 7.125, "c": 9.688}, "sites": [["La", "2a", 0, 0, 0], ["Co", "2b", 0, 0.5, 0.2378], ["Cu", "2b", 0, 0.5, 0.7578], ["Al", "2b", 0, 0.5, 0.0028], ["Al", "4d", 0, 0.1826, 0.6606], ["Al", "4d", 0, 0.1957, 0.3461]]}}, "notes_on_the_results": {"notes": ["No lower state came from starting with parallel or opposed spins."]}, "run_times": {"relaxation_and_ground_state": ["The learned potential PET-OMat, first guess at the structure, which DFT may not use (8 atoms): 8 s on 4 vCPUs (Intel Xeon).", "r²SCAN single point, 8 runs (8 atoms): from 12 s (300 k-points, light settings) to 23 s (640 k-points) on 4 vCPUs (AMD EPYC), summing to 2.4 min.", "r²SCAN single point, 4 runs (16 atoms, spin-polarised, light settings): from 15 s (144 k-points) to 25 s (160 k-points) on 16 vCPUs (AMD EPYC), summing to 82 s.", "r²SCAN relaxation (8 atoms, 288 k-points, 5 steps): 11 s on 16 vCPUs (AMD EPYC).", "r²SCAN single point with band energies (8 atoms, 320 k-points, bands at 244 k-points): 12 s on 16 vCPUs (AMD EPYC).", "Together these used 38 vCPU-minutes."]}}